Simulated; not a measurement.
{"formula": "C16H13Br4N", "space_group": "P-1", "property": "refractive index and optical absorption", "method": {"name": "r²SCAN+rVV10 by independent particles, moved to HSE06's gap, without excitons, local fields, phonons or spin–orbit coupling", "program": "dft", "known_error": "In our tests on three crystals of molecules or rare-gas atoms the refractive index was 6 to 9% too high, partly because their relaxed cells are denser than the measured ones."}, "notes": ["Local fields, which are strong in a molecule or a molecular ion, would lower the index most along its bonds, and can halve the birefringence.", "The onsets rest on HSE06's gap, which is too narrow in such crystals, and leave out excitons, which lower a real edge and so take back much of that error, or reverse it. In our two tests, that gap lay 0.3 and 0.4 eV above the measured edge of absorption.", "Coordinates of k are in the reciprocal axes of the conventional cell.", "The remaining notes are on the crystal's structure and ground state.", "In a crystal of molecules, the gap in r²SCAN+rVV10 was typically 35 to 45% narrower than by G₀W₀ in our tests."], "values": {"refractive_index_at_long_wavelengths": 1.89, "electronic_permittivity": 3.57, "refractive_index_at_589_nm": 1.97, "refractive_index_at_589_nm_by_polarisation": {"at 37° from a": 1.6, "at 31° from b": 1.98, "at 38° from c": 2.27}, "birefringence_at_long_wavelengths": 0.547, "birefringence_at_589_nm": 0.662, "abbe_number": 14, "onset_of_direct_absorption_at_1_per_μm_eV": 3.49, "onset_above_band_gap_eV": 0.1, "onset_of_direct_absorption_at_10_per_μm_eV": 3.7, "direct_absorption_at_589_nm_per_μm": 0, "efficiency_of_an_ideal_solar_cell_0.5_μm_thick_by_direct_absorption_percent": 1.3}, "structure": {"cell": {"a": 8.526, "b": 9.502, "c": 11.202, "alpha": 86.84, "beta": 71.37, "gamma": 67.17}, "sites": [["C", "2i", 0.024, 0.299, 0.3671], ["C", "2i", 0.0411, 0.7557, 0.8164], ["C", "2i", 0.0493, 0.6507, 0.729], ["C", "2i", 0.0388, 0.0875, 0.1904], ["C", "2i", 0.1064, 0.1424, 0.3751], ["C", "2i", 0.1126, 0.0376, 0.2868], ["C", "2i", 0.1969, 0.0522, 0.4582], ["C", "2i", 0.231, 0.0887, 0.5631], ["C", "2i", 0.2328, 0.7509, 0.2457], ["C", "2i", 0.2559, 0.897, 0.4158], ["C", "2i", 0.3253, 0.9714, 0.6234], ["C", "2i", 0.3558, 0.7785, 0.4733], ["C", "2i", 0.3541, 0.28, 0.048], ["C", "2i", 0.3902, 0.8181, 0.5769], ["C", "2i", 0.4195, 0.6829, 0.1474], ["C", "2i", 0.4572, 0.7905, 0.0465], ["H", "2i", 0.0187, 0.381, 0.4333], ["H", "2i", 0.0446, 0.009, 0.1212], ["H", "2i", 0.1277, 0.7787, 0.2019], ["H", "2i", 0.1847, 0.2068, 0.5976], ["H", "2i", 0.2122, 0.6689, 0.3156], ["H", "2i", 0.2522, 0.3087, 1.0012], ["H", "2i", 0.3333, 0.3857, 0.0966], ["H", "2i", 0.3302, 0.2021, 0.1203], ["H", "2i", 0.3584, 0.8216, -0.0033], ["H", "2i", 0.4071, 0.6594, 0.4396], ["H", "2i", 0.4328, 0.5771, 0.1028], ["H", "2i", 0.4393, 0.8975, 0.0918], ["H", "2i", 0.4787, 0.3515, 0.8051], ["N", "2i", 0.2013, 0.8901, 0.3136], ["Br", "2i", 0.1282, 0.687, 0.9532], ["Br", "2i", 0.153, 0.4371, 0.7422], ["Br", "2i", 0.3573, 0.0254, 0.772], ["Br", "2i", 0.4685, 0.3423, 0.3471]], "relaxed_in": "r²SCAN+rVV10", "starting_structure": "a measured one from the Crystallography Open Database"}, "ground_state": {"method": "r²SCAN+rVV10", "program": "dft", "energy_above_hull_meV_per_atom": 194, "magnetic_order": "none"}, "notes_on_the_results": {"notes": ["Every transition is moved up by 0.67 eV, which makes the least direct gap 3.44 eV, as in HSE06. The band gap in HSE06 is 3.39 eV, and without phonons nothing is absorbed between the two.", "The transition across r²SCAN+rVV10's least direct gap, at the zone-boundary point k = (0.5, 0, 0), is forbidden or nearly so: its Kane energy 2|p|²/m is under 0.01 eV. The first transition at that point whose mean Kane energy is 1 eV or more lies 0.59 eV higher.", "Some polarisation reaches 1 per μm at 3.45 eV, and at 3.78 eV all of them do, a spread of 0.33 eV. The first polarisation lies at 41° from c and the last at 37° from a, 84° apart.", "Up to 10 eV, the mean ε₂, smoothed by 0.1 eV, has peaks of 6.5 at 4.1 eV, 3.6 at 4.7 eV, 1.9 at 6.7 eV and 2.4 at 8.9 eV."]}, "run_times": {"this_property": ["HSE06 single point with band energies (68 atoms, 12 k-points, bands at 8 k-points): 61 s on 32 vCPUs (Intel Xeon).", "r²SCAN+rVV10 single point with independent-particle optics (68 atoms, 36 k-points, 290 bands, k·p interpolation between the k-points): 62 s on 16 vCPUs (AMD EPYC).", "r²SCAN+rVV10 single point with independent-particle optics (68 atoms, 36 k-points, 1 k-point for the optics, 100 empty bands): 46 s on 16 vCPUs (AMD EPYC).", "Together these used 61 vCPU-minutes."]}}